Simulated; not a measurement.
{"formula": "Sr2BN2F", "space_group": "Pnma", "property": "band gap's change with temperature", "method": {"name": "the non-adiabatic theory of Allen, Heine and Cardona, with r²SCAN's electrons and harmonic phonons from displaced atoms in a supercell, and a learned potential's thermal expansion", "program": "VASP 6.6.1, with our DFT code for the Born charges, the electronic permittivity and the expansion's effect on the gap; UPET 0.3.1 for the learned potentials; phonopy 4.13.0 to test the phonons; and our own scripts for the force constants, the longest polar waves, Fröhlich's estimate and the expansion", "known_error": "In our tests on tetrahedral group IV, III–V and II–VI semiconductors, 12 slopes near 300 K were typically 12% off measurement, mostly too gentle, and 15 zero-point shifts 40% off (most against the values in Miglio et al., arXiv:2011.12765), mostly too large in size, but other crystals may err far more: in LiH the method missed nearly all of the gap's measured fall from 0 to 300 K."}, "notes": ["Each shift, and each change of the cell, is from the static crystal, whose atoms are at rest. A band edge's shift is positive upward in energy. The edges' wave vectors are the ground state's, and a real or warm crystal may order its valleys otherwise. Excitons, spin–orbit coupling and the phonons' anharmonicity are left out.", "The thermal expansion is by the quasi-harmonic approximation to first order, in the learned potential PET-OMAD, on a structure that the potential relaxed and DFT didn't. Its strains are put on the cell that is given, and DFT gives their effect on the gap.", "Such potentials' expansions are typically 10 to 20% off measurement, and sometimes far more, and they often err on which axis expands more.", "The phonons were calculated in one supercell, of 72 atoms and with one wave vector for its electrons, and interpolated to a mesh of 8×18×8, with a correction for longer polar waves.", "A broadening of the levels by 20 meV leaves the polar phonons' part of the slope unsure by about 20%, and usually too steep.", "Fröhlich's binding, αħω, is what the field of the polar phonons alone would give a carrier at its band edge, and is only for comparison. Its mass is the square of the mean of √m over directions and over the edge's bands, a polar phonon's energy from the edge.", "The gap at 300 K is the ground state's gap plus the shift, so it has that gap's error.", "The remaining notes are on the crystal's structure and ground state.", "The gap in r²SCAN is typically 20 to 30% too narrow, by our tests."], "values": {"slope_at_300_K_meV_per_K": -0.95, "zero_point_shift_meV": -405, "shift_at_300_K_meV": -566, "change_from_0_to_300_K_meV": -161, "band_gap_at_300_K_in_r²SCAN_eV": 2.49, "by_vibrations_at_a_fixed_lattice": {"slope_at_300_K_meV_per_K": -0.83, "zero_point_shift_meV": -377, "shift_at_300_K_meV": -516}, "by_thermal_expansion": {"slope_at_300_K_meV_per_K": -0.13, "zero_point_shift_meV": -28, "shift_at_300_K_meV": -50}, "valence_edge_at_a_fixed_lattice": {"at": "Γ", "slope_at_300_K_meV_per_K": 0.42, "zero_point_shift_meV": 200, "shift_at_300_K_meV": 273}, "conduction_edge_at_a_fixed_lattice": {"at": "Γ", "slope_at_300_K_meV_per_K": -0.4, "zero_point_shift_meV": -177, "shift_at_300_K_meV": -242}, "frohlich_coupling": {"hole": 3.9, "electron": 2.2}, "frohlich_binding_meV": {"hole": 192, "electron": 110}, "frohlich_mass_m_e": {"hole": 1.4, "electron": 0.46}, "mean_electronic_permittivity": 3.4, "mean_static_permittivity": 9.8, "mean_polar_phonon_meV": 49, "mean_phonon_meV": 47, "rms_displacement_along_one_axis_pm": {"B": {"0 K": 5.9, "300 K": 9.1}, "N": {"0 K": 6.5, "300 K": 11.0}, "F": {"0 K": 6.4, "300 K": 10.7}, "Sr": {"0 K": 4.2, "300 K": 9.4}}, "volume_change_in_a_learned_potential_percent": {"0 K": 0.73, "300 K": 1.31}, "axes_change_at_300_K_in_a_learned_potential_percent": {"a": -0.09, "b": 1.16, "c": 0.23}}, "structure": {"cell": {"a": 9.865, "b": 3.908, "c": 10.197}, "sites": [["Sr", "4c", 0.0262, 0.25, 0.1616], ["Sr", "4c", 0.1767, 0.25, 0.5201], ["B", "4c", 0.2289, 0.25, 0.8276], ["N", "4c", 0.1472, 0.25, 0.9337], ["N", "4c", 0.3173, 0.25, 0.7293], ["F", "4c", 0.4538, 0.25, 0.1005]], "relaxed_in": "r²SCAN", "starting_structure": "a measured one from the Crystallography Open Database"}, "ground_state": {"method": "r²SCAN", "program": "our DFT code", "energy_above_hull_meV_per_atom": 0, "band_gap_eV": 3.06, "magnetic_order": "none"}, "notes_on_the_results": {"notes": ["A second learned potential, PET-MAD, gives its own expansion, likewise of a structure that it relaxed, which moves the gap by −30 meV at 0 K and −57 meV at 300 K, with a slope of −0.139 meV/K.", "Halving that mesh moves the shifts at 0 and 300 K by 32 and 17 meV, and the slope by 0.10 meV/K.", "In VASP's runs for the vibrations, the gap between the wave vectors of the ground state's edges is 3.05 eV before any shift."]}, "run_times": {"this_property": ["Our DFT code, r²SCAN single point (24 atoms, 24 k-points): 14 s on 4 vCPUs (AMD EPYC).", "Our DFT code, r²SCAN DFPT permittivity and Born charges with their ground state (24 atoms, 24 k-points, further k-points of its own for the field's response): 21 s on 16 vCPUs (AMD EPYC).", "The learned potential PET-OMAD, relaxation, and quasi-harmonic phonons in supercells (24-atom unit cell): 6.4 min on 4 vCPUs (AMD EPYC).", "Our DFT code, r²SCAN single point, 6 runs (24 atoms, 96 k-points): 22 to 31 s each on 4 vCPUs, summing to 2.9 min.", "Our DFT code, r²SCAN single point (24 atoms, 96 k-points): 8 s on 16 vCPUs (AMD EPYC).", "Our DFT code, r²SCAN single point with band energies, 7 runs (24 atoms, 24 k-points): from 7 s to 10 s (both of those: bands at 36 k-points) on 16 vCPUs (AMD EPYC), summing to 63 s.", "The learned potential PET-MAD, relaxation, and quasi-harmonic phonons in supercells (24-atom unit cell): 7.3 min on 4 vCPUs (AMD EPYC)."]}}